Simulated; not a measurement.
{"formula": "MgCoBO4", "space_group": "Pnma", "property": "point defect", "of": {"defect": "Be on B's site"}, "method": {"name": "r²SCAN supercell at one k-point, searched from several starting structures in PBEsol, corrected for its size, and set against HSE06's band edges", "program": "VASP 6.6.1, with our DFT code for the band edges and the permittivity, and pydefect 0.10.1 for the correction", "known_error": "Twenty-four acceptors' levels were 0.26 eV from measured ones on average, and mostly too deep; formation energies were 0.5 eV off for Schottky and Frenkel pairs, nearly all in halides, and a like calculation of neutral oxygen vacancies was 0.8 eV off."}, "notes": ["Charges from +1 to −1 were calculated, in a supercell of 112 atoms whose images lie 10.3 Å apart. There, at one mean-value k-point, away from Γ, VASP relaxed eight defect structures with PBEsol, and then, with r²SCAN, the best at each charge that the defect held. A relaxation stops, often at its first step in the second functional, once it is predicted to gain under 4 meV more in the first or 8 meV in the second, and that gain is counted. One that runs out of steps may have up to 50 meV left. The size correction (after Kumagai and Oba) uses a static permittivity of 6.6 to 9.0 by axis.", "This method has missed carriers that trap themselves on low-spin Co in its oxides, so it may miss one on Co here, and a level near a band edge may in truth be deeper.", "The remaining notes are on the crystal's structure and ground state.", "The gap in r²SCAN is typically 20 to 30% too narrow, by our tests."], "caution": "Some of these results are doubtful; see the notes after them.", "structure": {"cell": {"a": 9.837, "b": 5.682, "c": 4.319}, "sites": [["Mg", "4c", 0.2264, 0.25, 0.4898], ["Co", "4a", 0, 0, 0], ["B", "4c", 0.414, 0.25, 0.9151], ["O", "4c", 0.0532, 0.25, 0.7426], ["O", "4c", 0.4173, 0.25, 0.2526], ["O", "8d", 0.1501, 0.5398, 0.2782]], "relaxed_in": "r²SCAN", "starting_structure": "a guess, made by putting other elements into another crystal's structure, and relaxing or resizing it with learned potentials"}, "values": {"host_band_gap_eV": 4.4, "stable_charges": null, "transition_levels": [{"charges": "0/-1", "above_valence_band_eV": null, "below_conduction_band_eV": null}], "formation_energy_with_fermi_level_at_valence_band_top_eV": {"0": null, "-1": 3.12}, "formation_energy_with_fermi_level_in_mid_gap_eV": 0.92, "growth_for_these_energies": {"favours_the_defect": "most", "chemical_potentials_from_elements_at_0_K_eV": {"Be": -4.86, "B": -5.15}, "in_equilibrium_with": ["O₂ gas at 1000 K and 1 bar", "solid BeO from the Materials Project", "solid Mg₃(BO₃)₂ from the Materials Project", "solid MgCo₂O₄ from the Materials Project"]}, "unpaired_electrons": {"0": 1, "-1": 0}}, "ground_state": {"method": "r²SCAN", "program": "our DFT code", "energy_above_hull_meV_per_atom": 0, "magnetic_order": "none"}, "notes_on_the_results": {"notes": ["Aligned by the mean electrostatic potential, HSE06's valence-band top lies 1.58 eV below r²SCAN's, and its conduction-band bottom 0.76 eV above r²SCAN's, whose gap is 2.07 eV with the supercell's settings. Unless it is said below, a deep level stays put while those edges move, so its depth changes by that edge's shift.", "It isn't clear whether one of its orbitals shifts with a band edge from r²SCAN to HSE06, which leaves its donor level (between 3.15 and 4.40 eV below the conduction-band bottom) unsettled.", "At a charge of −1, it has 4 O at 1.58 to 1.66 Å, where B had 4 O at 1.46 to 1.53 Å. At a charge of 0, with one unpaired electron and 63% of the atoms' spin on two Co, it has 4 O at 1.58 to 1.72 Å, where B had 4 O at 1.46 to 1.53 Å. At a charge of +1, it has 4 O at 1.59 to 1.71 Å, where B had 4 O at 1.46 to 1.53 Å.", "The following capture's numbers are only for information, and aren't settled, since the energy of one of its two charges isn't. At a charge of 0 the defect can capture an electron from the conduction-band bottom, which frees 2.21 eV. The atoms then move, by 0.6 amu^½ Å in mass-weighted distance, and give 0.40 eV to phonons, so the emission peaks at 1.81 eV. Of that relaxation, 0.20 eV is the correction for the cell's size, mostly for the ions' polarisation beyond it. The motion and its forces are only those within the cell. By the forces that set off that motion, the phonons' mean energy is 83 meV. That makes the band 0.43 eV wide at half its height in the cold, and 0.45 eV at 300 K. The classical barrier to capture and the Huang–Rhys factor are too sensitive to the small forces that were left on the initial structure to be given. Any error in HSE06's gap passes into these energies. Stiff modes rule the phonons' mean energy, so a Huang–Rhys factor made from it would be a lower bound. In our tests in GaN, this method's emission peaks were 0.15 to 0.9 eV too low.", "This method gives each carrier all of its band edge's move from r²SCAN to HSE06, or none of it, though a carrier may really take a part. Carriers that several atoms near the defect share are given none, which may leave the calculated state too low at a charge of +1 and 0. So the energy at a charge of +1 or 0 turns on that, and isn't settled. That leaves the list of stable charges and the levels (+1/0) and (0/−1) unsettled.", "The energy at a charge of +1 turns on whether one of its orbitals shifts with a band edge from r²SCAN to HSE06, so neither that nor its levels are settled. Whether a charge more positive than 0 is stable isn't known, since that turns on an energy that this method can't give.", "These numbers aren't settled, and are only for information. The charges that came out stable are +1, 0 and −1. With the Fermi level at the valence-band top, the formation energy came out at −0.32 eV at a charge of +1 and 0.93 eV at 0. Counted from the valence-band top, the runs put the level (+1/0) at 1.25 eV and the level (0/−1) at 2.19 eV.", "O₂ is taken as no richer than at 1000 K and 1 bar, and all else is at 0 K. With the Fermi level less than 1.28 eV below the conduction-band bottom its energy is below zero, so it would form until it had pushed the Fermi level back.", "This Be has no valence electron left to give once the defect's charge is −1, so at +1 the further holes are on the host's atoms. Only the nearest neighbours are listed, so longer bonds may be left out. The host's Co may turn high-spin beside a defect, which wasn't sought, so lower states may have been missed. HSE06 may make the gap of a non-magnetic compound of Co far too wide, as it does pyrite's by over 1 eV, so levels may lie nearer one edge or both than is given. The edges' error also passes into the formation energies of charged states, and of those with a shallow or localised carrier."]}, "run_times": {"this_property": ["Our DFT code, r²SCAN single point (28 atoms, 40 k-points): 10 s on 4 vCPUs (Intel Xeon).", "Our DFT code, HSE06 single point with band energies (28 atoms, 48 k-points, bands at 2 k-points): 2.0 min on 16 vCPUs (Intel Xeon).", "Our DFT code, r²SCAN single point with band energies (28 atoms, 105 k-points, bands at 4 k-points): 15 s on 4 vCPUs (Intel Xeon).", "Our DFT code, r²SCAN DFPT Γ-point phonons, permittivity and Born charges with their ground state (28 atoms, 60 k-points, further k-points of its own for the field's response): 1.7 min on 16 vCPUs (Intel Xeon).", "pydefect, finite-size charge corrections, 17 runs: 1 to 4 s each on 4 vCPUs (AMD EPYC), summing to 47 s.", "Its runs, timed or not, include those on the perfect crystal, and any on an element, but not those behind its hull of competing phases."]}}